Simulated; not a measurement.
{"formula": "IrPt6Cu", "space_group": "I4/mmm", "property": "band gap", "method": {"name": "HSE06, without phonons or spin–orbit coupling", "program": "dft", "known_error": "In our tests HSE06 closed several narrow gaps, of up to 0.3 eV, and an optical one of 0.75 eV. A zero can also be false where the real crystal has a lower symmetry."}, "structure": {"cell": {"a": 3.864, "c": 15.789}, "sites": [["Ir", "2a", 0, 0, 0], ["Pt", "4e", 0, 0, 0.2476], ["Pt", "8g", 0, 0.5, 0.1188], ["Cu", "2b", 0, 0, 0.5]], "relaxed_in": "r²SCAN", "starting_structure": "a calculated one from the Alexandria database"}, "values": {"band_gap_eV": 0.0, "band_gap_with_spin_orbit_eV": null}, "ground_state": {"method": "r²SCAN", "program": "dft", "energy_above_hull_meV_per_atom": 60, "band_gap_eV": 0.0, "band_gap_with_spin_orbit_eV": 0.0, "magnetic_order": "none"}, "notes_on_the_results": {"notes": ["HSE06 with spin–orbit coupling wasn't run, since so plain a metal would have no gap with it either."]}, "run_times": {"this_property": ["HSE06 single point with band energies (8 atoms, 147 k-points, bands at 10 k-points): 21 s on 16 vCPUs (AMD EPYC)."]}}